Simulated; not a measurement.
{"material": "amorphous Si₂₆Ge₂₄Te₂₆Se₂₄", "family": "selector and phase-change alloys", "design": {"base": "Ge", "second": "Te", "second_percent": 26, "third": "Se", "third_percent": 24, "fourth": "Si", "fourth_percent": 26}, "nominal_atomic_percent": {"Ge": 24.0, "Se": 24.0, "Si": 26.0, "Te": 26.0}, "method": "A learned potential (a NEP) cooled 6 melts of about 100 atoms (starting temperature 1200 K) at 0.7 K/ps, under 0.3 GPa, and another, PET-MAD, annealed them. r²SCAN+rVV10 then relaxed each glass's atoms and volume at 0 K. The melts were cooled under a load, which was chosen to bring six trial glasses near their measured densities. So fast a quench leaves more disorder than a real glass has, and the composition may really crystallise or unmix. VASP then calculated the cells in r²SCAN+rVV10 at one k-point, without spin. A cell counts as relaxed if no force is over 0.15 eV/Å. A learned potential proposes how the ions follow a strain or a field, and directions in which it slides are pinned. That can leave one cell's modulus a fifth too high. The moduli are Voigt's averages, an upper bound. Neighbours are counted within 0.4 Å of the sum of their covalent radii but not across four-membered rings, and their means are over the atoms. The mean bond length averages each kind of bond's median. The formation energy is from the elements' crystals and molecules, whose runs had their own cutoff and k-meshes, with no correction. The electrons' responses are plain r²SCAN's. The spectrum is of independent electrons on a finer mesh, with the empty bands raised by HSE06's shift. Tauc's line is fitted where α is 100,000 to 400,000 per cm. The index is at 1550 nm, from that spectrum alone. The index leaves out the defects' absorption, below the Tauc gap or under 0.25 eV in r²SCAN. A nearly gapless cell's index can be a fifth from the others'.", "check_against_measurements": {"summary": "Against measurements on chalcogenide films and glasses, this method's mean error, and its root-mean-square error in a change, were: density 3% low and 4% (32 cases, and 1 with no value); Young's modulus 14% low and 20% (32 cases); index 7% high and 11% (18 cases); dielectric constant κ 4% high and 24% (8 cases, and 2 with no value); Tauc gap 22% low and 29% (27 cases). Over amorphous materials of all sorts, they were 1% high and 2% for 50 bond lengths, and 1% high and 13% for 53 coordination numbers. Between like materials the Tauc gap did no better than predicting no change. There were too few cases to judge dielectric constant κ. No formation energy or thermal conductivity was compared.", "properties": {"density": {"bar": "met", "least_change_taken_as_resolved": "10%"}, "Young's modulus": {"bar": "missed, with an error in a change of 20%, against a bar of 13% and 44% for predicting no change", "least_change_taken_as_resolved": "22%"}, "refractive index": {"bar": "missed, with an error in a change of 11%, against a bar of 3.5% and 22% for predicting no change", "least_change_taken_as_resolved": "13%"}, "mean bond length": {"bar": "missed, with an error in a change of 2.7% among films, against a bar of 2% and 22% for predicting no change", "least_change_taken_as_resolved": "4%"}, "mean coordination number": {"bar": "missed, with an error in a change of 13% (15% among films), against a bar of 10% and 69% for predicting no change", "least_change_taken_as_resolved": "17%"}}, "failed": {"Tauc gap, between like materials": "an error in a change of 29%, against a bar of 9% and 24% for predicting no change"}}, "remarks": ["Tauc's line is fitted to the cells' mean r²SCAN spectrum of independent electrons, raised by that much, where α is 100,000 to 400,000 cm⁻¹."], "density_g_per_cm3": {"mean": 4.276, "standard_error": 0.041, "cells": 6}, "youngs_modulus_gpa": {"mean": 27.075, "standard_error": 0.77, "cells": 6}, "refractive_index": {"mean": 3.139, "standard_error": 0.065, "cells": 4}, "static_dielectric_constant": {"mean": 12.045, "standard_error": 0.417, "cells": 4}, "tauc_gap_ev": {"mean": 1.086, "standard_error": 0.044, "cells": 4}, "mean_coordination": {"mean": 2.983, "standard_error": 0.011, "cells": 6}, "mean_bond_length_angstrom": {"mean": 2.477, "standard_error": 0.008, "cells": 6}, "formation_energy_ev_per_atom": {"mean": -0.062, "standard_error": 0.003, "cells": 6}, "reuss_lower_bound_on_youngs_modulus_gpa": 25.336, "neighbours": {"Ge": {"Ge": {"number": 1.083, "median_distance_angstrom": 2.538}, "Se": {"number": 0.556, "median_distance_angstrom": 2.497}, "Si": {"number": 0.743, "median_distance_angstrom": 2.428}, "Te": {"number": 1.236, "median_distance_angstrom": 2.678}}, "Se": {"Ge": {"number": 0.556, "median_distance_angstrom": 2.497}, "Si": {"number": 1.535, "median_distance_angstrom": 2.301}}, "Si": {"Ge": {"number": 0.686, "median_distance_angstrom": 2.428}, "Se": {"number": 1.417, "median_distance_angstrom": 2.301}, "Si": {"number": 0.846, "median_distance_angstrom": 2.36}, "Te": {"number": 1.051, "median_distance_angstrom": 2.533}}, "Te": {"Ge": {"number": 1.141, "median_distance_angstrom": 2.678}, "Si": {"number": 1.051, "median_distance_angstrom": 2.533}}}, "spectrum": {"note": "Near and below the gap it includes the defect states that so fast a quench leaves.", "photon_energy_ev": [0.1, 0.6, 1.1, 1.6, 2.1, 2.6, 3.1, 3.6, 4.1], "epsilon_2": [0.0, 0.0, 0.665, 2.654, 4.5, 6.468, 8.233, 9.682, 10.767]}, "notes_on_the_results": {"remarks": ["HSE06's highest filled and lowest empty levels at Γ, which may be a defect's, lie 0.94, 1.21, 1.22, 1.11 eV apart in the cells. It puts the six levels on each side of the gap 0.38 eV further apart, on average, than r²SCAN does.", "The cells' own indices are 3.165, 3.033, 3.043, 3.308, and those cells' mean density is 4.250 g/cm³."]}, "run_times": ["melt and quench on a learned NEP in LAMMPS, and an anneal on PET-MAD-S 1.6, 6 runs (100 atoms): 1,034 to 1,222 s each on 4 vCPUs (AMD EPYC, Intel Xeon).", "r²SCAN+rVV10 relaxation in VASP, 6 runs (100 atoms): 442 to 1,194 s each on 16 vCPUs (AMD EPYC, Intel Xeon).", "r²SCAN response to a field in VASP, 4 runs (100 atoms): 940 to 2,595 s each on 16 vCPUs (AMD EPYC, Intel Xeon).", "r²SCAN+rVV10 force constants in VASP, 4 runs (100 atoms): 547 to 782 s each on 16 vCPUs (AMD EPYC, Intel Xeon).", "r²SCAN+rVV10 elastic constants in VASP, 6 runs (100 atoms): 712 to 1,790 s each on 16 vCPUs (AMD EPYC, Intel Xeon).", "HSE06 levels in VASP, 4 runs (100 atoms): 151 to 200 s each on 16 vCPUs (AMD EPYC).", "r²SCAN optical spectrum in VASP, 4 runs (100 atoms): 336 to 923 s each on 16 vCPUs (AMD EPYC, Intel Xeon)."]}